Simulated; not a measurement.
{"formula": "Rb2SnSi3O9", "space_group": "P6_3/m", "property": "orbital make-up of the electronic states", "method": {"name": "r²SCAN, with Löwdin's projections of the states", "program": "our DFT code", "known_error": "In our tests on 61 crystals, our DFT code and VASP agreed within 0.05 eV on a centre and 1 point on a share nine times in ten, but another choice of orbitals often changes a share by 10 to 60% of itself, and typically moves a centre by 0.1 eV, or by 0.3 for an early metal's d and 0.7 for a metal's p."}, "notes": ["Our DFT code projects the states on free atoms' orbitals, made orthogonal by Löwdin's method, and our own script averages over energy, so counts and shares are approximate.", "A shell's centre is the mean energy of the middle 80% of its filled states, over all its element's atoms, and its marks are the means around their 10% and 90% points. Its count includes its share of the bonds, so a formally empty shell has one too.", "What a shell has below the lowest energy that is counted, as in the 2s bands of N, O and F, is left out, so its count can be short.", "Energies are from the valence-band top, and states are counted down to −12 eV, or −17 for Rb 4p and Sn 5s. A shell may have gaps between its marks, so its centre is a mean and needn't be a level. Weight in a distant band can pull a mark far out, and the centre too.", "The shares of the highest filled and the lowest empty state are means over any states that are degenerate with them. Those within 0.3 eV can differ, since a flatter band nearby can outweigh that state.", "These states are calculated without spin–orbit coupling, which would split Rb 4p and Sn 5p.", "The remaining notes are on the crystal's structure and ground state.", "The gap in r²SCAN is typically 20 to 30% too narrow, by our tests."], "caution": "Some of these results are doubtful; see the notes after them.", "structure": {"cell": {"a": 7.002, "c": 10.079}, "sites": [["Rb", "4f", "1/3", "2/3", 0.0595], ["Sn", "2b", 0, 0, 0], ["Si", "6h", 0.3834, 0.1369, 0.25], ["O", "6h", 0.4959, 0.4073, 0.25], ["O", "12i", 0.0322, 0.7769, 0.6141]], "relaxed_in": "r²SCAN", "starting_structure": "a measured one from the Crystallography Open Database"}, "values": {"filled_shells": {"Rb 4p": {"electrons_per_atom": 6.0, "centre_eV": -8.62, "lower_mark_eV": -8.9, "upper_mark_eV": -8.4}, "Sn 5s": {"electrons_per_atom": 0.6, "centre_eV": -7.11, "lower_mark_eV": -8.4, "upper_mark_eV": -4.9}, "Sn 5p": {"electrons_per_atom": 0.9, "centre_eV": -4.43, "lower_mark_eV": -6.2, "upper_mark_eV": -2.3}, "Si 3p": {"electrons_per_atom": 0.9, "centre_eV": -4.31, "lower_mark_eV": -7.1, "upper_mark_eV": -1.7}, "O 2p": {"electrons_per_atom": 5.2, "centre_eV": -2.49, "lower_mark_eV": -6.2, "upper_mark_eV": -0.6}}, "shares_within_0.3_eV_of_the_valence_band_top_percent": {"O 2p": 98, "the rest": 2}, "shares_within_0.3_eV_of_the_conduction_band_bottom_percent": {"Sn 5s": 18, "O 2p": 8, "Si 3p": 1, "the rest": 73}, "shares_of_the_highest_filled_state_percent": {"O 2p": 99, "the rest": 1}, "shares_of_the_lowest_empty_state_percent": {"Sn 5s": 16, "O 2p": 6, "the rest": 77}}, "ground_state": {"method": "r²SCAN", "program": "our DFT code", "energy_above_hull_meV_per_atom": 0, "magnetic_order": "none"}, "notes_on_the_results": {"notes": ["The highest energy at which Rb 4p holds most of the states is −8.40 eV, with no empty range between that and the next filled states.", "The rest of the states lies in shells that aren't named, such as most elements' outer s, or in no orbital, as between the atoms. At the conduction-band bottom it is so large that the named shells are a poor description. Most metals' empty p shells aren't projected on, so their neighbours' counts and shares take in part of that weight."]}, "run_times": {"this_property": ["Our DFT code, r²SCAN single point with density of states (30 atoms, 48 k-points, 486-point k-mesh for the density of states): 26 s on 16 vCPUs (AMD EPYC)."]}}